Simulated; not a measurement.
{"formula": "ScCuSi", "space_group": "P6_3mc", "property": "Bader charges", "method": {"name": "r²SCAN, with Bader's analysis of the density", "program": "our DFT code", "known_error": "In our tests on over 100 crystals, our DFT code's and VASP's mean charges of an element differed by 0.01 e in the median, and by about 0.3 e at most, in perchlorates, where our DFT code's match a calculation with all the electrons."}, "notes": ["A Bader charge is not an oxidation state: in a salt it's usually smaller, and in an alloy it also counts how the atoms share the space.", "Our own script averages the atoms' charges, and gives any maximum of the density on a bond between two like atoms of a non-metal or metalloid to those atoms.", "Electrons between the atoms, as in an electride, count as an atom's unless the density has a maximum there."], "values": {"mean_charges_e": {"Sc": 1.57, "Cu": -0.63, "Si": -0.94}, "mean_basin_volumes_Å3": {"Sc": 10.7, "Cu": 15.7, "Si": 20.5}}, "structure": {"cell": {"a": 4.073, "c": 6.534}, "sites": [["Sc", "2a", 0, 0, 0], ["Cu", "2b", "1/3", "2/3", 0.195], ["Si", "2b", "1/3", "2/3", 0.7799]], "relaxed_in": "r²SCAN", "starting_structure": "a calculated one from the Alexandria database"}, "ground_state": {"method": "r²SCAN", "program": "our DFT code", "energy_above_hull_meV_per_atom": 0, "magnetic_order": "none"}, "run_times": {"this_property": ["Our DFT code, r²SCAN single point with Bader charges (6 atoms, 1,152 k-points): 14 s on 4 vCPUs (AMD EPYC)."]}}